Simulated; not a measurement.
{"formula": "C20H22AuF6N2O6Sb", "space_group": "P-1", "property": "Bader charges", "method": {"name": "r²SCAN+rVV10, with Bader's analysis of the density", "program": "our DFT code", "known_error": "In our tests on over 100 crystals, our DFT code's and VASP's mean charges of an element differed by 0.01 e in the median, and by about 0.3 e at most, in perchlorates, where our DFT code's match a calculation with all the electrons."}, "notes": ["Sites are numbered by element in the order of the structure's list, and are given only where an element's atoms differ by 0.05 e or more.", "A Bader charge is not an oxidation state: in a salt it's usually smaller, and in an alloy it also counts how the atoms share the space.", "Our own script averages the atoms' charges, and gives any maximum of the density on a bond between two like atoms of a non-metal or metalloid to those atoms.", "The values leave out spin–orbit coupling.", "The remaining notes are on the crystal's structure and ground state.", "In a crystal of molecules, the gap in r²SCAN+rVV10 was typically 35 to 45% narrower than by G₀W₀ in our tests."], "structure": {"cell": {"a": 7.283, "b": 8.649, "c": 10.545, "alpha": 97.42, "beta": 108.35, "gamma": 103.72}, "sites": [["N", "2i", 0.1789, 0.898, 0.9429], ["H", "2i", 0.0367, 0.3308, 0.9428], ["H", "2i", 0.0705, 0.3585, 0.3146], ["H", "2i", 0.0835, 0.2801, 0.7882], ["H", "2i", 0.1375, 0.5585, 0.4185], ["H", "2i", 0.2083, 0.9405, 0.2465], ["H", "2i", 0.2787, 0.3117, 0.9512], ["H", "2i", 0.2709, 0.4174, 0.4771], ["H", "2i", 0.3007, 0.2156, 0.336], ["H", "2i", 0.3819, 0.8241, 0.2967], ["H", "2i", 0.4131, 0.0108, 0.4066], ["H", "2i", 0.4183, 0.3596, 0.7833], ["Au", "1a", 0, 0, 0], ["Sb", "1b", 0, 0, 0.5], ["C", "2i", 0.1492, 0.3493, 0.8942], ["C", "2i", 0.1944, 0.46, 0.3878], ["C", "2i", 0.2676, 0.8314, 0.8931], ["C", "2i", 0.3385, 0.5771, 0.8391], ["C", "2i", 0.3697, 0.7445, 0.8351], ["C", "2i", 0.3652, 0.9458, 0.3006], ["C", "2i", 0.3988, 0.2708, 0.2856], ["C", "2i", 0.4278, 0.4343, 0.2762], ["C", "2i", 0.4393, 0.4876, 0.7837], ["C", "2i", 0.4972, 0.8183, 0.769], ["O", "2i", 0.2072, 0.5205, 0.8993], ["O", "2i", 0.3336, 0.5295, 0.3252], ["O", "2i", 0.493, 0.0266, 0.2351], ["F", "2i", 0.0466, 0.9838, 0.6841], ["F", "2i", 0.1117, 0.8266, 0.4729], ["F", "2i", 0.259, 0.1535, 0.5531]], "relaxed_in": "r²SCAN+rVV10", "starting_structure": "a measured one from the Crystallography Open Database"}, "values": {"mean_charges_e": {"N": -1.34, "H": 0.07, "Au": 0.59, "Sb": 3.39, "C": 0.42, "O": -1.16, "F": -0.73}, "charges_of_unlike_sites_e": {"H1": 0.06, "H2": 0.05, "H3": 0.07, "H4": 0.08, "H5": 0.05, "H6": 0.05, "H7": 0.07, "H8": 0.11, "H9": 0.09, "H10": 0.06, "H11": 0.1, "C1": 0.43, "C2": 0.42, "C3": 0.95, "C4": 0.58, "C5": 0.17, "C6": 0.42, "C7": 0.0, "C8": 0.58, "C9": 0.03, "C10": 0.63}, "mean_basin_volumes_Å3": {"N": 17.6, "H": 6.1, "Au": 26.3, "Sb": 8.2, "C": 9.4, "O": 14.5, "F": 16.3}}, "ground_state": {"method": "r²SCAN+rVV10", "program": "our DFT code", "energy_above_hull_meV_per_atom": 284, "magnetic_order": "none"}, "notes_on_the_results": {"notes": ["The basins leave out 4% of the cell, where the density is under 0.001 electrons per bohr³.", "The remaining notes are on the crystal's structure and ground state.", "Its volume ends 5% smaller than in the measured structure from which it began. The calculation leaves out thermal and zero-point expansion."]}, "run_times": {"this_property": ["Our DFT code, r²SCAN+rVV10 single point with Bader charges (58 atoms, 75 k-points): 33 s on 16 vCPUs (AMD EPYC)."]}}